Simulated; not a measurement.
{"material": "amorphous SiO₂/largely crystalline HfO₂ with an oxide layer of 75% Ga and 25% Be", "family": "dipole layers between amorphous silica and largely crystalline hafnia", "design": {"dopant": "Be", "codopant": "Ga", "share": 75}, "added_cations_1e14_per_cm2": {"Be": 1.81, "Ga": 5.44}, "method": "Learned potentials made this structure. NEP89 quenched the two films, and PET-MAD relaxed them, and then, with every mass set to 25 u, melted the middle of the stack at 5000 K, held it at 3200 K for 4.5 ps, cooled it to 1400 K in 9 ps and then to 100 K, and relaxed it. r²SCAN at 500 eV (PAW, Γ point, dipole correction) then relaxed it for up to 12 steps, towards 0.12 eV/Å. Atoms tagged 0 stayed where the potentials put them, and those tagged 2 moved as one body. The undoped stacks' and crystalline oxides' values were calculated beforehand in the DFT code, with the same PAW files. A threshold shift is the vacuum step of a blank, which is the same stack with a layer of HfO₂, less this stack's.", "check_against_measurements": "This method missed its check: for six elements, differences between mean shifts were 0.32 V off, where 0.25 was allowed and predicting no change gives 0.44. That supports a large change's direction, and not its size. The other quantities are unchecked. No measured shift was compared for Be. No measured shift was compared for Ga.", "limits": "There is no silicon channel, gate metal or fixed charge, and the layer was put at the interface by hand. The potentials have no explicit long-range electrostatics. PET-MAD's energies favour large dipoles more than r²SCAN's do, so it probably exaggerates differences between layers. The slab's free faces can set its gap. The melt's height is fixed by an assumed volume for each oxide, which the added thickness mostly repeats.", "note": "This is one small glass. Its step scatters from glass to glass by 0.6 to 1.2 V, depending on the layer, so only the mean of many is a prediction. A state's shares are as the DFT code divides it among the atoms, and another division would give other shares.", "zero_of_the_shifts": "The blank only adds HfO₂ to HfO₂, which should shift nothing, yet its vacuum step lies 0.26 ± 0.05 V from that of the stack with no layer, for an unknown cause. So the zero of these shifts is unsure by about that much, and those from the blank were mostly more negative than the measured ones.", "threshold_shift_of_all_cells_V": {"mean": 0.163, "standard_error": 0.08, "cells": 128, "mean_from_the_stack_with_no_layer": 0.428}, "r2SCAN": {"vacuum_step_hafnia_less_silica_eV": -2.778, "slab_gap_eV": 3.188, "highest_filled_state_shares": {"O": 0.95, "Si": 0.03, "Hf": 0.0, "Ga": 0.02, "Be": 0.0}, "lowest_empty_state_shares": {"O": 0.46, "Si": 0.0, "Hf": 0.5, "Ga": 0.03, "Be": 0.0}, "threshold_shift_V": 1.762, "largest_force_left_eV_per_angstrom": 0.119, "dopants": {"Be": {"effective_coordination_number": 3.95, "oxygen_bond_angstrom": 1.669, "share_of_its_oxygens_on_Si": 0.5, "share_of_its_oxygens_on_Hf": 0.5}, "Ga": {"effective_coordination_number": 3.82, "oxygen_bond_angstrom": 1.86, "share_of_its_oxygens_on_Si": 0.5, "share_of_its_oxygens_on_Hf": 0.55}}, "Si_O_Si_bridges": 40, "oxygens_on_one_Si": 16, "O_O_bonds": 0}, "structure_from_the_learned_potentials": {"cell_angstrom": [10.5, 10.5, 29.0], "elements": "O Si O O O Si Si Si Si O O Si O O O O Si O O O O O O Si O Si O O O O O Si O O O O Si O O Si O O Si O Si Si O O O Si Si Si Si O Si Si O Si O O O Si Si O O O O O O O O O O Hf O O O Hf Hf Hf O O O Hf O O O O Hf Hf Hf Hf O Hf Hf O O O O O Hf Hf O O O Hf Hf Hf O O O O O O O Hf O O O O O O O Hf O O Hf Hf Hf O O Hf O O O O Hf O O O O O O Hf Ga O Ga O Ga Be Ga O O O O Ga O O Ga O O O Be", "tags": "1001110111111100000110001101011101111010101110000101000111010000011100012222111221212111111121221122212122212222111211122112121221112211221122121111111111111111111", "positions_angstrom": [[4.34, 2.777, 10.263], [4.524, 10.298, 6.152], [1.972, 4.996, 6.698], [3.498, 0.239, 10.053], [3.404, 3.264, 14.256], [4.27, 2.603, 15.383], [3.104, 3.962, 7.268], [2.752, 4.658, 13.716], [6.172, 8.463, 11.018], [0.963, 8.606, 10.608], [10.132, 3.384, 11.021], [1.879, 8.261, 11.905], [1.933, 2.048, 11.267], [7.632, 2.534, 10.43], [4.598, 0.019, 7.79], [3.506, 0.895, 5.489], [0.924, 6.164, 7.163], [7.426, 4.479, 6.545], [9.435, 8.549, 8.862], [1.682, 4.294, 12.564], [8.65, 0.017, 10.166], [1.912, 10.171, 7.094], [0.801, 6.593, 8.732], [9.848, 1.529, 6.496], [2.674, 6.9, 11.498], [8.441, 6.488, 11.541], [3.828, 8.836, 5.928], [0.249, 2.252, 13.405], [4.62, 3.964, 6.601], [10.309, 5.815, 14.814], [4.797, 5.42, 10.688], [0.007, 7.641, 9.693], [3.237, 8.404, 8.447], [5.027, 1.169, 15.088], [10.37, 0.028, 15.303], [5.146, 7.644, 12.0], [3.479, 1.596, 10.998], [7.57, 10.186, 7.745], [6.596, 1.605, 18.353], [2.565, 8.672, 6.972], [1.06, 8.025, 13.353], [9.697, 3.078, 6.903], [4.234, 10.146, 15.434], [4.029, 5.508, 13.188], [4.161, 6.361, 11.819], [2.15, 1.126, 6.372], [9.974, 0.565, 7.81], [9.91, 5.659, 6.779], [6.497, 2.114, 7.132], [4.666, 4.225, 9.621], [7.138, 0.727, 6.562], [0.826, 2.966, 12.064], [8.919, 4.444, 7.251], [8.658, 4.427, 8.87], [4.135, 9.626, 9.075], [8.636, 3.775, 10.392], [5.403, 8.809, 9.654], [8.791, 6.366, 14.616], [6.092, 4.233, 8.747], [4.306, 1.262, 12.341], [2.488, 2.455, 7.268], [8.942, 10.105, 8.628], [6.124, 3.7, 7.204], [1.508, 7.546, 6.489], [8.492, 1.073, 5.717], [8.014, 4.953, 11.354], [7.666, 1.488, 13.071], [9.844, 6.675, 10.799], [3.309, 4.565, 8.734], [6.03, 0.002, 5.616], [0.724, 1.404, 5.639], [5.635, 3.407, 15.906], [3.581, 2.726, 21.693], [5.332, 3.843, 21.974], [0.085, 5.253, 21.492], [5.325, 5.214, 23.443], [2.09, 5.498, 14.932], [8.643, 2.448, 18.278], [3.463, 5.808, 19.448], [7.084, 1.26, 23.084], [7.082, 0.003, 21.502], [3.572, 1.806, 19.079], [1.83, 10.464, 23.456], [5.088, 2.941, 18.226], [7.079, 7.977, 21.685], [5.221, 9.595, 19.652], [1.909, 9.719, 19.635], [8.652, 7.608, 15.631], [8.82, 9.373, 16.474], [7.311, 10.417, 19.353], [10.437, 5.501, 19.422], [1.965, 3.008, 17.985], [3.57, 5.254, 21.493], [7.194, 1.582, 14.879], [8.835, 3.842, 21.977], [8.828, 5.216, 23.444], [8.854, 0.41, 17.84], [3.505, 2.306, 16.748], [8.837, 10.464, 23.454], [5.332, 10.464, 23.457], [5.329, 9.094, 21.984], [1.457, 7.64, 17.702], [3.578, 0.002, 21.5], [7.181, 4.056, 17.872], [0.084, 2.727, 21.695], [3.575, 6.505, 23.078], [1.832, 3.844, 21.981], [10.405, 0.005, 19.325], [0.083, 0.004, 21.496], [0.078, 7.978, 21.688], [5.335, 2.407, 23.504], [1.824, 7.657, 23.508], [9.017, 3.982, 19.693], [1.698, 4.111, 19.718], [8.736, 2.366, 15.978], [3.583, 1.257, 23.084], [0.028, 9.012, 17.85], [5.348, 6.76, 19.67], [7.478, 10.304, 15.398], [1.834, 2.406, 23.511], [5.33, 7.654, 23.506], [8.744, 6.517, 19.254], [0.647, 5.727, 17.435], [7.077, 6.507, 23.073], [1.396, 7.9, 15.738], [7.074, 5.253, 21.488], [5.37, 8.129, 18.003], [8.83, 9.095, 21.98], [0.084, 1.256, 23.084], [8.878, 9.281, 19.959], [1.598, 6.742, 19.634], [7.028, 5.565, 19.337], [7.086, 2.728, 21.69], [8.825, 7.657, 23.505], [7.197, 8.97, 17.87], [3.602, 4.463, 17.991], [1.828, 9.095, 21.981], [3.577, 7.978, 21.694], [3.44, 7.35, 17.999], [5.399, 4.064, 19.849], [1.828, 5.215, 23.455], [8.833, 2.407, 23.511], [8.731, 1.376, 19.96], [0.078, 6.509, 23.078], [1.281, 9.455, 14.698], [7.739, 5.16, 14.897], [6.697, 4.984, 16.289], [7.454, 7.553, 10.811], [7.629, 0.952, 11.319], [0.764, 4.976, 15.868], [3.554, 0.066, 19.612], [4.882, 9.242, 14.302], [2.684, 0.009, 15.16], [0.864, 3.349, 16.232], [6.22, 6.367, 17.355], [10.434, 1.986, 15.171], [2.857, 9.445, 12.296], [6.322, 9.915, 11.77], [4.567, 9.996, 12.678], [4.521, 9.644, 16.932], [0.412, 1.844, 18.481], [8.547, 6.871, 13.102], [1.106, 6.81, 14.573]]}, "structure_after_r2SCAN": {"cell_angstrom": [10.5, 10.5, 29.0], "elements": "O Si O O O Si Si Si Si O O Si O O O O Si O O O O O O Si O Si O O O O O Si O O O O Si O O Si O O Si O Si Si O O O Si Si Si Si O Si Si O Si O O O Si Si O O O O O O O O O O Hf O O O Hf Hf Hf O O O Hf O O O O Hf Hf Hf Hf O Hf Hf O O O O O Hf Hf O O O Hf Hf Hf O O O O O O O Hf O O O O O O O Hf O O Hf Hf Hf O O Hf O O O O Hf O O O O O O Hf Ga O Ga O Ga Be Ga O O O O Ga O O Ga O O O Be", "tags": "1001110111111100000110001101011101111010101110000101000111010000011100012222111221212111111121221122212122212222111211122112121221112211221122121111111111111111111", "positions_angstrom": [[4.36, 2.78, 10.267], [4.524, 10.298, 6.152], [1.972, 4.996, 6.698], [3.505, 0.229, 10.064], [3.35, 3.27, 14.133], [4.198, 2.593, 15.26], [3.104, 3.962, 7.268], [2.717, 4.688, 13.634], [6.184, 8.465, 10.994], [0.976, 8.634, 10.552], [10.126, 3.367, 10.974], [1.868, 8.265, 11.85], [1.955, 2.06, 11.24], [7.61, 2.536, 10.414], [4.598, 0.019, 7.79], [3.506, 0.895, 5.489], [0.924, 6.164, 7.163], [7.426, 4.479, 6.545], [9.435, 8.549, 8.862], [1.658, 4.341, 12.47], [8.659, 0.012, 10.168], [1.912, 10.171, 7.094], [0.801, 6.593, 8.732], [9.848, 1.529, 6.496], [2.695, 6.93, 11.43], [8.431, 6.492, 11.495], [3.828, 8.836, 5.928], [0.277, 2.265, 13.342], [4.62, 3.964, 6.601], [10.259, 5.816, 14.707], [4.81, 5.418, 10.683], [0.01, 7.648, 9.676], [3.237, 8.404, 8.447], [4.964, 1.158, 15.016], [10.308, 0.014, 15.185], [5.15, 7.662, 11.987], [3.498, 1.598, 10.988], [7.57, 10.186, 7.745], [6.524, 1.602, 18.228], [2.565, 8.672, 6.972], [1.003, 8.0, 13.26], [9.697, 3.078, 6.903], [4.151, 10.16, 15.381], [4.008, 5.552, 13.166], [4.167, 6.38, 11.784], [2.15, 1.126, 6.372], [9.974, 0.565, 7.81], [9.91, 5.659, 6.779], [6.497, 2.114, 7.132], [4.67, 4.225, 9.611], [7.138, 0.727, 6.562], [0.833, 2.982, 11.998], [8.919, 4.444, 7.251], [8.658, 4.427, 8.87], [4.135, 9.626, 9.075], [8.628, 3.765, 10.372], [5.405, 8.813, 9.643], [8.734, 6.35, 14.537], [6.092, 4.233, 8.747], [4.317, 1.239, 12.331], [2.488, 2.455, 7.268], [8.942, 10.105, 8.628], [6.124, 3.7, 7.204], [1.508, 7.546, 6.489], [8.492, 1.073, 5.717], [8.027, 4.948, 11.344], [7.696, 1.511, 13.026], [9.856, 6.704, 10.808], [3.309, 4.565, 8.734], [6.03, 0.002, 5.616], [0.724, 1.404, 5.639], [5.559, 3.404, 15.784], [3.496, 2.716, 21.545], [5.246, 3.833, 21.826], [-0.0, 5.243, 21.344], [5.24, 5.204, 23.295], [2.041, 5.506, 14.855], [8.564, 2.438, 18.149], [3.387, 5.806, 19.308], [6.999, 1.25, 22.936], [6.997, -0.007, 21.354], [3.522, 1.785, 18.947], [1.745, 10.453, 23.308], [5.013, 2.927, 18.087], [6.994, 7.967, 21.537], [5.148, 9.566, 19.539], [1.84, 9.692, 19.487], [8.58, 7.564, 15.582], [8.749, 9.366, 16.337], [7.233, 10.402, 19.206], [10.357, 5.505, 19.284], [1.884, 3.009, 17.847], [3.485, 5.244, 21.345], [7.127, 1.611, 14.792], [8.75, 3.831, 21.829], [8.743, 5.206, 23.296], [8.773, 0.392, 17.719], [3.415, 2.311, 16.618], [8.752, 10.454, 23.306], [5.247, 10.454, 23.309], [5.244, 9.084, 21.836], [1.386, 7.655, 17.592], [3.494, -0.008, 21.352], [7.111, 4.05, 17.737], [-0.001, 2.716, 21.547], [3.49, 6.495, 22.93], [1.747, 3.834, 21.833], [10.324, -0.002, 19.181], [-0.002, -0.006, 21.348], [-0.007, 7.968, 21.54], [5.25, 2.396, 23.356], [1.739, 7.647, 23.36], [8.947, 3.971, 19.556], [1.62, 4.104, 19.586], [8.692, 2.36, 15.895], [3.498, 1.247, 22.936], [-0.053, 9.013, 17.722], [5.272, 6.767, 19.542], [7.412, 10.331, 15.295], [1.749, 2.396, 23.363], [5.245, 7.644, 23.358], [8.657, 6.506, 19.14], [0.58, 5.724, 17.318], [6.992, 6.497, 22.925], [1.336, 7.908, 15.636], [6.989, 5.242, 21.34], [5.287, 8.116, 17.871], [8.745, 9.084, 21.832], [-0.001, 1.245, 22.936], [8.795, 9.266, 19.817], [1.516, 6.74, 19.513], [6.942, 5.56, 19.196], [7.001, 2.717, 21.542], [8.74, 7.646, 23.357], [7.106, 8.962, 17.722], [3.528, 4.451, 17.868], [1.743, 9.084, 21.833], [3.492, 7.967, 21.546], [3.367, 7.323, 17.856], [5.32, 4.063, 19.707], [1.743, 5.204, 23.307], [8.748, 2.397, 23.363], [8.657, 1.36, 19.826], [-0.007, 6.498, 22.93], [1.236, 9.455, 14.572], [7.71, 5.117, 14.798], [6.62, 4.974, 16.158], [7.436, 7.53, 10.744], [7.622, 0.954, 11.286], [0.702, 4.982, 15.754], [3.486, 0.034, 19.442], [4.82, 9.214, 14.295], [2.608, 0.024, 15.088], [0.787, 3.365, 16.123], [6.125, 6.348, 17.227], [10.381, 1.971, 15.073], [2.821, 9.448, 12.318], [6.329, 9.907, 11.765], [4.557, 9.962, 12.647], [4.394, 9.692, 16.902], [0.351, 1.825, 18.344], [8.472, 6.913, 13.051], [1.052, 6.818, 14.476]]}, "run_times": ["melt and quench of 2 cells with the learned potential PET-MAD, 64 runs (163 atoms): 2,956 to 6,486 s each on 4 vCPUs (AMD EPYC).", "r²SCAN relaxation, 128 runs (163 atoms): 114 to 1,093 s each on 16 vCPUs (AMD EPYC, Intel Xeon).", "HSE06 single point, 4 runs (163 atoms): 380 to 1,127 s each on 16 vCPUs (AMD EPYC, Intel Xeon)."]}